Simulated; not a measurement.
{"formula": "Tl2Mn2O7", "space_group": "Fd-3m", "property": "electronic permittivity and Born charges", "method": {"name": "HSE06 perturbation theory, with the ions held, on the structure from r²SCAN+U (U = 1.7 eV on Mn), in its magnetic order", "program": "dft", "known_error": "In our tests of HSE06 on 15 magnetic insulators, beside four in which it gave no value or didn't finish, the electronic permittivity was typically 6% from the measured one, and no crystal's mean error was much over 10%, except in two compounds of Eu, whose values were 20 and 51% too high."}, "notes": ["The indices and the reflectance, at normal incidence, hold well below the gap and above the vibrations, and the polarisability is by Clausius and Mossotti's relation.", "Tensors have x along a and y in the plane of a and b, and a Born tensor is that of the atom at its site's listed position, with a row for each direction of the field. An element's sites are numbered in the structure's order.", "The structure's stability wasn't tested in HSE06.", "The values leave out spin–orbit coupling.", "The remaining notes are on the crystal's structure and ground state.", "In our tests on oxides, the gap in r²SCAN with a U missed measured ones by 0.5 eV on average, and was about as often too wide as too narrow.", "r²SCAN+U can choose the wrong magnetic order, or give one to a crystal that really has none."], "caution": "Some of these results are doubtful; see the notes after them.", "values": {"electronic_permittivity": 7.56, "refractive_index": 2.75, "principal_refractive_indices": [2.75, 2.75, 2.75], "birefringence": 0.0, "reflectance_below_the_gap": 0.218, "electronic_polarisability_Å3_per_formula_unit": 20.0, "electronic_permittivity_tensor": [[7.56, 0, 0], [0, 7.56, 0], [0, 0, 7.56]], "born_charges_e": [{"site": "Tl", "mean": 3.96, "tensor": [[3.96, -0.13, -0.13], [-0.13, 3.96, -0.13], [-0.13, -0.13, 3.96]]}, {"site": "Mn", "mean": 4.98, "tensor": [[4.98, -0.3, -0.3], [-0.3, 4.98, -0.3], [-0.3, -0.3, 4.98]]}, {"site": "O1", "mean": -2.43}, {"site": "O2", "mean": -2.58, "tensor": [[-1.79, 0, 0], [0, -2.97, -1.49], [0, -1.49, -2.97]]}]}, "structure": {"origin_choice": 2, "cell": {"a": 9.92}, "sites": [["Tl", "16c", 0, 0, 0], ["Mn", "16d", 0.5, 0.5, 0.5], ["O", "8a", 0.125, 0.125, 0.125], ["O", "48f", 0.4247, 0.125, 0.125]], "relaxed_in": "r²SCAN+U (U = 1.7 eV on Mn)", "starting_structure": "a calculated one from the Materials Project"}, "ground_state": {"method": "r²SCAN+U", "program": "dft", "energy_above_hull_meV_per_atom": 0, "magnetic_order": "ferromagnetic"}, "notes_on_the_results": {"notes": ["Where the gap without exact exchange is narrow or closed, as it is here, HSE06's electronic permittivity can be far off.", "The remaining notes are on the crystal's structure and ground state.", "The gap depends on the magnetic order: on the k-points of the final runs in r²SCAN+U, an order with opposed spins at +12.3 meV per Mn has a gap about 0.7 eV wider than the given order's."]}, "run_times": {"this_property": ["HSE06 single point (22 atoms, 3×3×3 k-mesh, spin-polarised): 63 s on 16 vCPUs (AMD EPYC).", "HSE06 DFPT permittivity and Born charges with their ground state (22 atoms, 3×3×3 k-mesh, further k-points of its own for the field's response, spin-polarised): 3.4 min on 32 vCPUs (AMD EPYC).", "Together these used 2.1 vCPU-hours."]}}